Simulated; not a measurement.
{"formula": "Ba4IrAu", "space_group": "I4/mcm", "property": "optical response and colour of a metal", "method": {"name": "r²SCAN", "program": "dft", "known_error": "In our tests on 21 metals, its reflectance near 633 nm missed the measured one by 4 percentage points in the median, but by 19 to 28 in copper, TiN and AuAl₂, and in an earlier test by 38 in VN."}, "notes": ["The spectrum is that of independent particles, without local fields or spin–orbit coupling. The free electrons' damping isn't calculated, but taken as 0.1 eV. The transitions between bands are smeared by 0.1 eV, and their lifetimes, which would smooth peaks and dips, are left out.", "A reflectance is a flat surface's at normal incidence, and the colour is that of its mirror reflection in daylight. They and ε are means over polarisations. The film is free-standing and has that mean ε, and the sunlight is AM1.5G. The sphere is far smaller than the wavelength, and a value for a range is a mean over photon energy.", "The lowest plasmon is taken as the first energy at which ε₁ rises through zero with an ε₂ under 2, or under 5 if that zero is sharp. The strongest peak of energy loss can lie far higher. Over 8 eV ε₁ often grazes zero, so the plasmon can be many eV wide, and another zero could have counted. Its energy hasn't been tested against measurement."], "values": {"unscreened_plasma_energy_of_free_electrons_eV": 2.32, "polarisation_of_plasmon_and_onset": "none, as they are those of the mean ε", "lowest_plasmon_eV": 8.54, "interband_onset_eV": null, "reflectance_percent": {"450 nm": 33, "550 nm": 34, "633 nm": 36, "650 nm": 38}, "permittivity_at_633_nm": {"ε1": -0.21, "ε2": 6.6}, "interband_ε2": {"0.5 eV": 59, "0.75 eV": 38, "1 eV": 28, "1.25 eV": 15, "1.5 eV": 10, "2 eV": 6.4, "3 eV": 5.7, "5 eV": 7.2}, "plasmonic_quality_−ε1/ε2_at_633_nm": 0.03, "colour_CIELAB": {"L*": 65, "a*": 0, "b*": 2, "C*": 2}, "sunlight_absorbed_by_an_opaque_piece_percent": 51, "daylight_through_a_10_nm_film_percent": 51, "width_of_hyperbolic_range_eV": 0.0, "absorption_of_a_small_sphere_in_water_um2_per_um3": {"400 to 700 nm": 28, "700 to 1350 nm": 12}, "mean_interband_ε2_from_800_to_2500_nm": 28}, "structure": {"cell": {"a": 7.72, "c": 15.591}, "sites": [["Ba", "16l", 0.2247, 0.7247, 0.1184], ["Ir", "4d", 0, 0.5, 0], ["Au", "4a", 0, 0, 0.25]], "relaxed_in": "r²SCAN", "starting_structure": "a calculated one from the Alexandria database"}, "ground_state": {"method": "r²SCAN", "program": "dft", "energy_above_hull_meV_per_atom": 27, "magnetic_order": "none"}, "notes_on_the_results": {"notes": ["The mean ε₁ first rises through zero at 0.29 eV, but with an ε₂ of 66 that is too damped to count as a plasmon. The lowest zero that is sharp, or has little loss, is the plasmon at 8.54 eV.", "Up to 8 eV, the mean ε₂ of the transitions between bands has local peaks of 59 at 0.5 eV and 7.2 at 5.0 eV. It is already over 1 at 0.3 eV, the lowest energy that is looked at, so no onset is given. A clear window, in which it stays under 1 just above the plasmon, is looked for only where the plasmon lies under 5 eV.", "Between 0.5 and 5 eV, a small sphere of it in water absorbs with its most prominent peak at 1.76 eV, where its cross-section for each volume is 27 μm² per μm³ and ε is −3.0 + 5.8i for the polarisation that absorbs most. By 5 eV that cross-section has risen further, to 60. The sphere's plasmon needs ε₁ near −3.5 and a small ε₂.", "From 3.65 eV to 3.87 eV, ε₁ is negative for one polarisation and positive for another, and that is the widest of several such stretches. But to count as hyperbolic it has to be larger in size than ε₂ in both, and no such range is 0.05 eV wide. Within that stretch it comes nearest at 3.77 eV, where ε is 0.59 + 5.5i across c and −0.69 + 6.1i along c."]}, "run_times": {"this_property": ["r²SCAN single point with independent-particle optics (12 atoms, 147 k-points, 250 bands, k·p interpolation between the k-points): 4.4 min on 4 vCPUs (Intel Xeon)."]}}